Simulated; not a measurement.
{"formula": "La8Rh2C", "space_group": "C2/m", "property": "orbital make-up of the electronic states", "method": {"name": "r²SCAN, with Löwdin's projections of the states", "program": "our DFT code", "known_error": "In our tests on 61 crystals, our DFT code and VASP agreed within 0.05 eV on a centre and 1 point on a share nine times in ten, but another choice of orbitals often changes a share by 10 to 60% of itself, and typically moves a centre by 0.1 eV, or by 0.3 for an early metal's d and 0.7 for a metal's p."}, "notes": ["Our DFT code projects the states on free atoms' orbitals, made orthogonal by Löwdin's method, and our own script averages over energy, so counts and shares are approximate.", "A shell's centre is the mean energy of the middle 80% of its filled states, over all its element's atoms, and its marks are the means around their 10% and 90% points. Its count includes its share of the bonds, so a formally empty shell has one too.", "Energies are from the Fermi level, and states are counted down to −12 eV, or −17 for La 5d and C 2p. A shell may have gaps between its marks, so its centre is a mean and needn't be a level. Weight in a distant band can pull a mark far out, and the centre too.", "Densities of states are of both spins, and are converged to about 5%, except beside narrow peaks and in dips. Those at the Fermi level are averaged over about 0.1 eV, so beside a steep edge they take in its tail.", "The rest of the states lies in shells that aren't named, such as most elements' outer s, or in no orbital, as between the atoms. Most metals' empty p shells aren't projected on, so their neighbours' counts and shares take in part of that weight.", "The d shell of La is wide enough to take in part of the neighbours' states, so its weight in the filled states and at the Fermi level can be too high.", "The f shell of La is empty in the free atom, so its count is mixed in from other states, and its weight in the filled states and at the Fermi level depends much on the projection."], "caution": "The crystal's structure or ground state is in some doubt; see the notes after the results.", "values": {"filled_shells": {"La 5d": {"electrons_per_atom": 2.1, "centre_eV": -1.42, "lower_mark_eV": -3.3, "upper_mark_eV": -0.2}, "La 4f": {"electrons_per_atom": 0.1, "centre_eV": -1.52, "lower_mark_eV": -2.9, "upper_mark_eV": -0.2}, "Rh 4d": {"electrons_per_atom": 8.3, "centre_eV": -2.63, "lower_mark_eV": -3.1, "upper_mark_eV": -1.9}, "C 2p": {"electrons_per_atom": 3.1, "centre_eV": -1.87, "lower_mark_eV": -2.6, "upper_mark_eV": -0.9}}, "states_at_the_fermi_level_per_eV_per_atom": 0.9, "mean_states_per_eV_per_atom_in_ranges_from_the_fermi_level": {"−1.5 to 0 eV": 0.84, "−0.3 to 0 eV": 0.92, "0 to 0.3 eV": 0.99, "0 to 1.5 eV": 1.17}, "shares_at_the_fermi_level_percent": {"La 5d": 72, "La 4f": 7, "Rh 4d": 5, "C 2p": 2, "the rest": 14}, "states_at_the_fermi_level_per_eV_per_atom_of_its_element": {"La 5d": 0.89, "La 4f": 0.084, "Rh 4d": 0.23, "C 2p": 0.24}}, "structure": {"cell": {"a": 19.521, "b": 3.873, "c": 9.029, "beta": 92.18}, "sites": [["La", "4i", 0.1004, 0, 0.5337], ["La", "4i", 0.1342, 0, 0.9664], ["La", "4i", 0.2736, 0, 0.6712], ["La", "4i", 0.4852, 0, 0.8035], ["Rh", "4i", 0.3403, 0, 0.2786], ["C", "2a", 0, 0, 0]], "relaxed_in": "r²SCAN", "starting_structure": "a calculated one from the Alexandria database"}, "ground_state": {"method": "r²SCAN", "program": "our DFT code", "energy_above_hull_meV_per_atom": 57, "magnetic_order": "ferrimagnetic"}, "notes_on_the_results": {"notes": ["Within 1.5 eV of the Fermi level the density of states, per eV and atom and averaged over about 0.1 eV, is highest (1.48) at the upper end of that range. Within 1.5 eV of the Fermi level it is lowest (0.28) at −1.35 eV.", "The remaining notes are on the crystal's structure and ground state.", "DFT often gives a metal weak moments that the real one lacks, so this one's may not be real."]}, "run_times": {"this_property": ["Our DFT code, r²SCAN single point with density of states (11 atoms, 324 k-points, 2,312-point k-mesh for the density of states, spin-polarised): 5.8 min on 16 vCPUs (AMD EPYC)."]}}